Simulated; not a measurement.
{"formula": "Y2RhSi3", "space_group": "P6_3/mmc", "property": "surface energy and work function", "of": {"face": "(0 0 0 1)", "terminations": ["half a plane of Y, with Rh at 1.77 Å beneath it as cut", "half a plane of Y, with Rh at 1.77 Å beneath it as cut"]}, "method": {"name": "r²SCAN on a slab", "program": "dft", "known_error": "In our r²SCAN tests, work functions were 0.2 eV too low on average and up to 0.7 (37 faces of 16 crystals), and five elements' mean surface energies within 21% of measurement; compounds' are untested."}, "notes": ["The surface stress is rough: in our test on one face of a metal, it went from 0.8 to 1.9 N/m with the mesh and the thickness.", "The cut leaves half of one plane on each side, and a face that ends in a whole plane can have very different values.", "The cut breaks 31.4 Y–Si (3.04 to 3.12 Å) and 10.5 Y–Rh (3.02 to 3.16 Å) bonds per nm², for the two new faces together.", "The slab's two sides end in the same planes, but their atoms may lie differently, so its energy and stress are their means, and any pair of numbers has one for each.", "The slab is bare and stoichiometric. A learned potential (PET-OMat) chose its cut and starting positions, from which r²SCAN relaxed it, with its middle held. A reconstruction may have been missed, and no other thickness was tried."], "values": {"mean_surface_energy_J_per_m2": 1.84, "work_function_eV": [2.3, 2.25], "mean_tensile_surface_stress_averaged_over_directions_N_per_m": -0.2, "outer_atoms_move_out_from_slab_middle_A": [{"Y": -0.29}, {"Y": {"least": -0.39, "greatest": -0.27}}]}, "structure": {"cell": {"a": 8.139, "c": 7.965}, "sites": [["Y", "2b", 0, 0, 0.25], ["Y", "6h", 0.4927, 0.9854, 0.25], ["Rh", "4f", "1/3", "2/3", 0.5282], ["Si", "12k", 0.1672, 0.3344, 0.5001]], "relaxed_in": "r²SCAN", "starting_structure": "a calculated one from the Materials Project", "slab": {"atoms": 48, "thickness_A": 15.9, "surface_cell": {"a": 8.14, "b": 8.14, "gamma": 120.0}}}, "ground_state": {"method": "r²SCAN", "program": "dft", "energy_above_hull_meV_per_atom": 0, "magnetic_order": "none"}, "notes_on_the_results": {"notes": ["Another cut of this face gives 1.88 J/m², as the mean of its two sides."]}, "run_times": {"this_property": ["The learned potential PET-OMat, first guess at the structure, which DFT may not use (24 atoms): 12 s on 4 vCPUs (AMD EPYC).", "The learned potential PET-OMat, screening and relaxations of candidate slabs, 4 runs: from 62 s (at most 112 atoms, 1 face) to 4.0 min (at most 112 atoms, 9 faces) on 16 vCPUs (AMD EPYC), summing to 9.2 min.", "r²SCAN relaxation in a fixed cell, 6 runs (48 atoms, 25 k-points, cell with vacuum): from 33 s (5 steps) to 73 s (6 steps) on 16 vCPUs (AMD EPYC), summing to 5.7 min.", "r²SCAN single point, 9 runs: from 13 s (24 atoms, 441 k-points) to 1.9 min (24 atoms, 637 k-points) on 16 vCPUs (AMD EPYC), summing to 7.3 min.", "Together these used 5.9 vCPU-hours.", "These runs were for 6 cuts of its faces together."]}}